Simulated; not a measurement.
{"formula": "SiC", "space_group": "P6_3mc", "property": "point defect", "of": {"defect": "Li on C's site", "site": ["C", "2a", 0, 0, 0.1874]}, "method": {"name": "DD-RSH-CAM supercell at one k-point, with the atoms relaxed from where r²SCAN left them after a search in PBEsol, and corrected for its size, with r²SCAN's changes of energy in a larger supercell of 184 atoms", "program": "VASP 6.6.1, with our DFT code for the band gap and the permittivities, and pydefect 0.10.1 for the correction", "known_error": "This sort of defect wasn't checked systematically, but donors' levels deeper than 0.1 eV were 0.4 eV from measured ones on average, and anion vacancies' 0.2 eV; those tests had no larger supercell and no relaxation in the hybrid. This method failed a later check on impurities of many sorts, though it would have passed without the cases in Ge. It missed 6 of 24 measured levels, and we allowed at most a fifth. With each missed one put at a band edge, it was off by 19% of the gap on average, and a guess of mid-gap by 28%. That leaves out 82 more, which it hadn't settled or hadn't been run for. Of the 17 in hosts other than Ge it missed 3, and was off by 14%, against that guess's 25%."}, "notes": ["The remaining notes are on the crystal's structure and ground state.", "A crystal with this formula and space group has been made, but this one began from another, predicted structure, and needn't have the same arrangement of atoms.", "The gap in r²SCAN is typically 20 to 30% too narrow, by our tests."], "caution": "Some of these results are doubtful; see the notes after them.", "values": {"host_band_gap_eV": 3.36, "stable_charges": [3, 2, 1, 0, -1], "further_charges_may_be_stable": true, "transition_levels": [{"charges": "+3/+2", "above_valence_band_eV": 1.49, "below_conduction_band_eV": 1.87}, {"charges": "+2/+1", "above_valence_band_eV": 1.63, "below_conduction_band_eV": 1.73}, {"charges": "+1/0", "above_valence_band_eV": 2.19, "below_conduction_band_eV": 1.17}, {"charges": "0/-1", "above_valence_band_eV": 2.37, "below_conduction_band_eV": 0.99}], "capture_of_a_carrier": {"charge_before": 2, "captures": "electron", "zero_phonon_line_eV": 1.73, "relaxation_energy_eV": 0.55, "mean_phonon_energy_meV": 53, "huang_rhys_factor": 10.5, "classical_barrier_to_nonradiative_capture_eV": 0.63, "emission_peak_if_radiative_eV": 1.18, "emission_width_at_300_K_eV": 0.46}}, "structure": {"cell": {"a": 3.078, "c": 10.076}, "sites": [["Si", "2a", 0, 0, 0], ["Si", "2b", "1/3", "2/3", 0.2501], ["C", "2a", 0, 0, 0.1874], ["C", "2b", "1/3", "2/3", 0.4381]], "relaxed_in": "r²SCAN", "starting_structure": "a calculated one from the Alexandria database"}, "ground_state": {"method": "r²SCAN", "program": "our DFT code", "energy_above_hull_meV_per_atom": 0, "magnetic_order": "none"}, "notes_on_the_results": {"notes": ["Charges from +3 to −3 were calculated, in a supercell of 96 atoms whose images lie 10.1 Å apart. There, at one mean-value k-point, away from Γ, VASP relaxed 65 defect structures with PBEsol, and then, with r²SCAN, the best at each charge that the defect held. A relaxation stops, often at its first step in the second functional, once it is predicted to gain under 4 meV more in the first or 8 meV in the second, and that gain is counted. One that runs out of steps may have up to 50 meV left. The size correction (after Kumagai and Oba) uses a static permittivity of 9.8 to 10.4 by axis. Each of two sites of C had its own search through the charges. The numbers here are for the site C1, on which the defect costs least in r²SCAN, to within 0.05 eV, at a charge of 0.", "VASP then relaxed the perfect cell and seven of the defect's structures in DD-RSH-CAM, on the same lattice. The perfect cell's atoms hardly moved. The valence-band top is the perfect cell's highest level, moved by r²SCAN's step from its k-point to the true top, and the gap of 3.4 eV is DD-RSH-CAM's by our DFT code. DD-RSH-CAM's share of exact exchange falls from 100% at short range to 15% at long range, which is the inverse of the crystal's electronic permittivity, and is half way between at 0.3 Å.", "With r²SCAN, VASP also relaxed the states that are stable or nearly so in a larger supercell, of 184 atoms whose images lie 13.0 Å apart, and corrected them likewise. That changed their energies by −0.07 eV at +3, +0.03 eV at +2, +0.11 eV at +1, +0.05 eV at 0 and −0.01 eV at −1. DD-RSH-CAM wasn't run in that cell, and its energies at those charges are given the same changes.", "As the Fermi level rises through the gap, the defect's charge goes from +3 to +2, then +1, then 0, then −1. (+3/+2) lies 1.49 eV above the valence-band top and 1.87 eV below the conduction-band bottom. (+2/+1) lies 1.63 eV above the valence-band top and 1.73 eV below the conduction-band bottom. (+1/0) lies 2.19 eV above the valence-band top and 1.17 eV below the conduction-band bottom. (0/−1) lies 2.37 eV above the valence-band top and 0.99 eV below the conduction-band bottom.", "Counting from the valence-band top, the study from r²SCAN's energies, in HSE06's gap of 3.1 eV, has (+3/+2) at 1.34 eV; (+2/+1) at 1.61 eV; (+1/0) at 2.09 eV; (0/−1) at 2.28 eV. That puts (+3/+2) 1.80 eV, (+2/+1) 1.53 eV, (+1/0) 1.05 eV and (0/−1) 0.87 eV below HSE06's conduction-band bottom.", "At a charge of −1, it has 3 C at 2.01 Å and 6 Si at 2.18 to 2.46 Å, where C had 4 Si at 1.89 Å (of which 1 Si is now 2.77 Å away), and lies 1.5 Å off the site. At a charge of 0, with one unpaired electron and 52% of the atoms' spin on two Si, it has 3 C at 1.92 to 1.96 Å and 3 Si at 2.20 to 2.33 Å, where C had 4 Si at 1.89 Å (of which 1 Si is now 3.35 Å away), and lies 1.7 Å off the site. At a charge of +1, it has 3 C at 1.89 to 1.94 Å and 2 Si at 2.22 Å, where C had 4 Si at 1.89 Å (of which 2 Si are now 2.38 to 3.58 Å away), and lies 1.8 Å off the site. At a charge of +2, with one unpaired electron and 54% of the atoms' spin on four Si, it has 3 C at 1.93 Å and 6 Si at 2.26 to 2.34 Å, where C had 4 Si at 1.89 Å (of which 1 Si is now 3.63 Å away), and lies 1.7 Å off the site. At a charge of +3, it has 3 C at 1.94 Å and 2 Si at 2.30 Å, where C had 4 Si at 1.89 Å (of which 2 Si are now 2.36 to 3.70 Å away), and lies 1.7 Å off the site.", "The defect's own relaxation in DD-RSH-CAM gained 0.01 eV at +3, 0.01 eV at +2, 0.01 eV at +1, 0.01 eV at 0, 0.00 eV at −1, 0.00 eV at −2 and 0.01 eV at −3.", "At a charge of +2 the defect can capture an electron from the conduction-band bottom, which frees 1.73 eV. The atoms then move, by 1.7 amu^½ Å in mass-weighted distance, and give 0.55 eV to phonons, so the emission peaks at 1.18 eV. Of that relaxation, 0.09 eV is the correction for the cell's size, mostly for the ions' polarisation beyond it. The motion and its forces are only those within the cell. By the forces that set off that motion, the phonons' mean energy is 53 meV, and so the Huang–Rhys factor is 10. That makes the band 0.40 eV wide at half its height in the cold, and 0.46 eV at 300 K. The two states' parabolas cross 0.63 eV up, which is the classical barrier to capture without light. Any error in DD-RSH-CAM's gap passes into these energies. Stiff modes rule the phonons' mean energy, so the Huang–Rhys factor is a lower bound. This hybrid's light wasn't checked against measurement.", "The levels on the other site are only for information, and are from r²SCAN's energies in the first supercell, counted from HSE06's valence-band top. On C2 it costs 0.19 eV more in mid-gap, and has (+3/+2) at 1.24 eV; (+2/+1) at 1.60 eV; (+1/0) at 2.25 eV; (0/−1) at 2.28 eV.", "No charge more positive than +3 was calculated, though it may reach one, so a level may be missing. Only the nearest neighbours are listed, so longer bonds may be left out. An element's sites are numbered in the order in which the structure lists them.", "The charges +2 and 0 are stable by 0.09 eV at most, which is within this method's error, so they may not all be stable.", "The functionals r²SCAN, HSE06 and DD-RSH-CAM agree that this defect can turn positive (a donor level) or negative (an acceptor level), and that it is stable at a charge of +3, +2, +1, 0 and −1. A level counts here however deep it is, and needn't dope the crystal. Further charges may be stable in each. Of the levels that can be compared, (+2/+1) differs most: r²SCAN, HSE06 and DD-RSH-CAM put it 51%, 46% and 49% of the way up their gaps, and differ by 5% of the gap. These results aren't independent: each hybrid starts from r²SCAN's structures and spins and tries no other charge, and r²SCAN takes HSE06's band edges.", "Across a series of dopants on C's site in this crystal, r²SCAN, HSE06 and DD-RSH-CAM mostly agree on the trend of the levels that all three give as values. Among 26 dopants, 612 pairs of those levels have the same charges and lie at least 5% of the gap apart in some functional, and all three put 551 of these pairs in the same order. That leaves out any level that one of them doesn't settle, on which they may agree less. On whether a dopant can turn positive, negative, both or neither anywhere in the gap, they agree for 20 of the 24 whose stable charges all three give."]}, "run_times": {"this_property": ["Our DFT code, r²SCAN DFPT permittivity and Born charges with their ground state (8 atoms, 192 k-points, further k-points of its own for the field's response): 10 s on 4 vCPUs (AMD EPYC).", "Our DFT code, RPA@r²SCAN dielectric matrix at one q-point with its ground state (8 atoms, 9 k-points, 742 empty bands, 150 eV screening cutoff): 9 s on 4 vCPUs (AMD EPYC).", "Our DFT code, DD-RSH-CAM single point (8 atoms, 192 k-points): 10 s on 16 vCPUs (AMD EPYC).", "Our DFT code, DD-RSH-CAM's screened stand-in single point with band energies (8 atoms, 192 k-points, bands at 2 k-points): 21 s on 16 vCPUs (AMD EPYC).", "Our DFT code, r²SCAN single point (8 atoms, 192 k-points): 10 s on 4 vCPUs (Intel Xeon).", "Our DFT code, HSE06 single point with band energies (8 atoms, 192 k-points, bands at 2 k-points): 10 s on 16 vCPUs (Intel Xeon).", "Our DFT code, r²SCAN single point with band energies (8 atoms, 300 k-points, bands at 4 k-points): 7 s on 4 vCPUs (Intel Xeon).", "Our DFT code, r²SCAN DFPT Γ-point phonons, permittivity and Born charges with their ground state (8 atoms, 192 k-points, further k-points of its own for the field's response): 13 s on 16 vCPUs (Intel Xeon).", "pydefect, finite-size charge corrections, 82 runs: 2 to 3 s each on 4 vCPUs (AMD EPYC), summing to 3.6 min.", "Its runs, timed or not, include those on the perfect crystal, and the semilocal search for the defect's structures."]}}